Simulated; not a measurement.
{"formula": "Na2LaPuS4", "space_group": "P2/m", "property": "refractive index and optical absorption", "method": {"name": "r²SCAN by independent particles, moved to HSE06's gap, without excitons, local fields, phonons or spin–orbit coupling", "program": "dft", "known_error": "We have no test on magnets, and in our tests on 54 other crystals with direct gaps over 1.2 eV, it missed the refractive index measured below the gap by 3% on average."}, "notes": ["Spin–orbit coupling, which is left out, splits a partly filled f shell, and may change the gap and this spectrum markedly.", "The onsets share the error of HSE06's gap. We have no test on such magnets, and in our tests on four magnetic dioxides of actinides HSE06 missed the measured gap by 0.3 eV on average.", "Coordinates of k are in the reciprocal axes of the conventional cell.", "The remaining notes are on the crystal's structure and ground state.", "A partly filled 5f shell has several states in r²SCAN, and a calculation can end in one that is up to 0.1 eV per atom above the lowest, with another gap and another ranking of the magnetic orders.", "r²SCAN puts the filled 5f levels of plutonium too high and the empty ones too low, so the real gap may be much wider than r²SCAN's.", "With spin–orbit coupling a gap in r²SCAN is usually too narrow, so it needn't be nearer the real one than the gap without.", "r²SCAN can choose the wrong magnetic order, or give one to a crystal that really has none."], "caution": "Some of these results are doubtful; see the notes after them.", "structure": {"cell": {"a": 7.027, "b": 4.173, "c": 7.186, "beta": 110.04}, "sites": [["Na", "1a", 0, 0, 0], ["Na", "1f", 0, 0.5, 0.5], ["La", "1e", 0.5, 0.5, 0], ["Pu", "1g", 0.5, 0, 0.5], ["S", "2m", 0.2643, 0, 0.7481], ["S", "2n", 0.2679, 0.5, 0.263]], "relaxed_in": "r²SCAN", "starting_structure": "a calculated one from the Alexandria database"}, "values": {"refractive_index_at_long_wavelengths": 2.19, "electronic_permittivity": 4.78, "refractive_index_at_589_nm": 2.3, "refractive_index_at_589_nm_by_polarisation": {"nearly perpendicular to the bc plane": 2.14, "at 3° from c": 2.35, "along b": 2.4}, "birefringence_at_long_wavelengths": 0.188, "birefringence_at_589_nm": 0.253, "abbe_number": null, "onset_of_direct_absorption_at_1_per_μm_eV": 2.53, "onset_above_band_gap_eV": 0.33, "onset_of_direct_absorption_at_10_per_μm_eV": 3.5, "direct_absorption_at_589_nm_per_μm": 0, "efficiency_of_an_ideal_solar_cell_0.5_μm_thick_by_direct_absorption_percent": 10.1}, "ground_state": {"method": "r²SCAN", "program": "dft", "energy_above_hull_meV_per_atom": 3, "magnetic_order": "ferromagnetic", "kind_of_order_is_decided_in_this_method": false}, "notes_on_the_results": {"notes": ["Every transition is moved up by 1.47 eV, which makes the least direct gap 2.27 eV, as in HSE06. The band gap in HSE06 is 2.20 eV, and without phonons nothing is absorbed between the two.", "The transition across r²SCAN's least direct gap, at the zone-boundary point k = (0, 0.5, 0.5), is forbidden or nearly so: its Kane energy 2|p|²/m is under 0.01 eV. The first transition at that point whose mean Kane energy is 1 eV or more lies 1.58 eV higher.", "Some polarisation reaches 1 per μm at 2.48 eV, and at 2.62 eV all of them do, a spread of 0.13 eV. The first polarisation lies along b and the last nearly perpendicular to the bc plane, 90° apart.", "Up to 9 eV, the mean ε₂, smoothed by 0.1 eV, has peaks of 2.1 at 4.3 eV, 5.9 at 6.4 eV and 8.0 at 8.7 eV.", "The mean index rises by 0.1258 from 656 to 486 nm, for an Abbe number of 10.3, which doesn't count, since the crystal absorbs at or near those wavelengths.", "Sunlight (AM1.5G) offers 10.6 mA/cm² above the band gap of 2.20 eV, of which a film 500 nm thick on a mirror, with no reflection at its front, absorbs 5.8 by direct transitions. With only the radiative loss of a perfect absorber with that gap, a film's efficiency would be 10.1%. That is as uncertain as the absorption near the edge.", "The shift exceeds the gap that it corrects, so the strength of the absorption near the edge is uncertain. Where that absorption is strong, the index is uncertain too, even at long wavelengths. In a magnet one shift for all transitions is crude, and those within an ion's own shell, which colour many such crystals, are missing. With Pu, spin–orbit coupling could lower the edge by anything from almost nothing to about 1.2 eV, and no value from this spectrum is corrected for that. If p, d or f levels of Pu form a band edge, spin–orbit coupling mixes them, which can brighten a weak or forbidden transition, though not one that parity forbids, and can shrink the spread between polarisations. r²SCAN misplaces the f levels of La and Pu, so the transitions from or to them are unreliable.", "The remaining notes are on the crystal's structure and ground state.", "The ground state's moments on plutonium are the spins alone, without the orbital moments that spin–orbit coupling brings. The real moments on plutonium, and their order, may be quite different, or they may vanish.", "The magnetic order is undecided, since the lowest states are too close to rank with confidence.", "The gap depends on the order: in r²SCAN and on the same k-points, another state, with opposed spins and no net moment, has a gap that is 0.23 eV wider."]}, "run_times": {"this_property": ["HSE06 single point with band energies, 2 runs (8 atoms, 45 k-points, bands at 7 k-points, spin-polarised): 2.8 to 3.5 min each on 16 vCPUs (Intel Xeon).", "PBEsol+U single point, 2 runs (8 atoms, 12 k-points, spin-polarised): 8 to 21 s each on 4 vCPUs (Intel Xeon).", "PBEsol+U search for the lowest filling of the orbitals (8 atoms, 12 k-points, spin-polarised, light settings): 29 s on 4 vCPUs (Intel Xeon).", "r²SCAN single point with independent-particle optics, 2 runs (8 atoms, 210 k-points, spin-polarised): 27 s (1 k-point for the optics, 37 empty bands) and 2.8 min (61 empty bands, k·p interpolation between the k-points) on 16 vCPUs (Intel Xeon).", "Together these used 2.6 vCPU-hours."]}}